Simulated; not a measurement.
{"material": "amorphous LaTaO₄ on GaSb", "family": "amorphous insulators on silicon, germanium and other cubic channels", "design": {"channel": "GaSb", "host": "La", "guest": "Ta", "share": 0.5, "nitrogen": 0}, "what": "band alignment of amorphous LaTaO₄ and GaSb(001), as the mean of 10 stacks", "method": "A stack is periodic, with two abrupt interfaces on GaSb(001), and has no native oxide, interlayer, hydrogen or fixed charge. Both of the channel's faces end in Ga. The insulator has just enough extra anions to take the electrons of the faces' cut bonds. The insulator was melted and quenched between the faces by the learned potential PET-MAD, with every mass set to 25 u, under restraints that keep the channel whole, its back bonds free of anions, the anions apart and the film unpolarised. Then r²SCAN relaxed it for up to about eight steps at one k-point, with the channel's inner planes held, and lined up the two sides by the potentials at their atoms. The insulator's edges are medians over 6 cells of the glass alone, which PET-MAD quenched and r²SCAN relaxed. They are from PBE0 with 1/ε∞ of exact exchange, in one snapshot of PET-MAD's zero-point and 300 K vibrations. The channel's edges are HSE06's at r²SCAN's lattice, with the valence edge raised as spin–orbit coupling raises r²SCAN's. The code is our DFT code, but for the channel's lattice and spin–orbit shift and the glass's ε∞, which are VASP's. The optical permittivity is from r²SCAN in VASP.", "check_against_measurements": {"summary": "This method failed its check, against internal photoemission from one group on 12 channels and photoemission from seven groups on silicon. Between channels, a change in the insulator's conduction edge over the channel's valence edge was 0.68 eV off (root mean square), where 0.5 was allowed and predicting no change gives 0.70. A change of insulator was 0.69 eV off for electrons, against 0.64, and 0.87 for holes, against 0.92. Without silica, both were about twice as far off as predicting no change. Against internal photoemission, the conduction edges of insulators other than silica lay 0.5 eV too low on silicon, on average, and 0.5 eV too high on germanium. Barriers for holes were 0.7 eV too high on average, and Al₂O₃'s and HfO₂'s on silicon 0.9 to 2.3 eV too high. Nine of the alloy channels weren't compared, SiGe among them. The channel's gap, which the barrier for electrons subtracts, is unchecked, as are the density, the permittivity and the bonds.", "properties": {}}, "caveats": ["The potential feels no long-range field, and it sets where the ions near the interface end up, and so the interface's dipole. Melting eight pairs again in r²SCAN moved their mean barriers by up to 0.7 eV, and the standard errors leave that out.", "A stack has a gap if r²SCAN gives it over 0.3 eV at its one k-point. The others are averaged in, and the mean is unsound if they are the majority.", "By our own rule, a cell is partly crystallised if its cations' strongest Bragg peak is over half a perfect crystal's. Glassy ones have 0.15 to 0.4 of it, and some lie between.", "The hybrid's gaps of these glasses can miss those of real films by about 2 eV either way. Silica's is 9.9 eV against a measured 8.9 (Afanas'ev and Stesmans, 2000)."], "percent_of_stacks_with_a_gap": 100.0, "channel_gap_ev": 0.516, "values": {"electron_barrier_ev": 2.009, "hole_barrier_ev": 3.271, "insulator_gap_ev": 5.797, "density_g_cm3": 6.99, "optical_permittivity": 4.053}, "standard_errors_of_sampling": {"electron_barrier_ev": 0.081, "hole_barrier_ev": 0.053, "insulator_gap_ev": 0.065, "density_g_cm3": 0.058, "optical_permittivity": 0.033}, "standard_deviation_between_stacks_ev": 0.155, "with_the_glass_edges_from": {"r2scan": {"electron_barrier_ev": 1.231, "hole_barrier_ev": 2.368}, "hse06": {"electron_barrier_ev": 1.628, "hole_barrier_ev": 3.029}, "dielectric_dependent_pbe0_at_rest": {"electron_barrier_ev": 2.01, "hole_barrier_ev": 3.425}}, "partly_crystallised_but_counted_with_the_rest": {"stacks": "0 of 10", "cells_of_the_glass": "0 of 6"}, "definitions": "The barrier for holes is the channel's valence edge less the insulator's, and that for electrons is the insulator's conduction edge less the channel's. By our own rule, the glass's valence edge passes over one filled level for every 20 anions, which in oxides usually puts it 0.2 to 0.7 eV under the highest, and with nitrogen can put it further. Its conduction edge passes over up to as many empty levels that are spread over fewer than ten atoms.", "run_times": ["r²SCAN and HSE06 on the channel's crystal in our DFT code (8 atoms): 64 s on 16 vCPUs (AMD EPYC).", "melt, quench and vibrations of the glass with PET-MAD, 6 runs (96 atoms): 707 to 2,110 s each on 4 vCPUs (AMD EPYC, Intel Xeon).", "r²SCAN relaxation of the glass in our DFT code, 6 runs (96 atoms): 249 to 568 s each on 16 vCPUs (AMD EPYC).", "levels of the glass in our DFT code, once with HSE06 and twice with dielectric-dependent PBE0, 6 runs (96 atoms): 239 to 573 s each on 16 vCPUs (AMD EPYC, Intel Xeon).", "melt and quench of the insulator on the channel with PET-MAD, 10 runs (244 atoms): 718 to 1,543 s each on 16 vCPUs (AMD EPYC, Intel Xeon).", "r²SCAN relaxation of the stack in our DFT code, 10 runs (244 atoms): 389 to 604 s each on 16 vCPUs (AMD EPYC, Intel Xeon)."]}